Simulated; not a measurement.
{"formula": "Cu3PS4", "space_group": "Pmn2_1", "property": "band gap's change with temperature", "method": {"name": "the non-adiabatic theory of Allen, Heine and Cardona, with r²SCAN's electrons and harmonic phonons from displaced atoms in a supercell, and a learned potential's thermal expansion", "program": "VASP 6.6.1, with our DFT code for the Born charges, the electronic permittivity and the expansion's effect on the gap; UPET 0.3.1 for the learned potentials; phonopy 4.13.0 to test the phonons; and our own scripts for the force constants, the longest polar waves, Fröhlich's estimate and the expansion", "known_error": "In our tests on tetrahedral group IV, III–V and II–VI semiconductors, 12 slopes near 300 K were typically 12% off measurement, mostly too gentle, and 15 zero-point shifts 40% off (most against the values in Miglio et al., arXiv:2011.12765), mostly too large in size, but other crystals may err far more: in LiH the method missed nearly all of the gap's measured fall from 0 to 300 K."}, "notes": ["Each shift, and each change of the cell, is from the static crystal, whose atoms are at rest. A band edge's shift is positive upward in energy. The edges' wave vectors are the ground state's, and a real or warm crystal may order its valleys otherwise. Excitons, spin–orbit coupling and the phonons' anharmonicity are left out.", "The thermal expansion is by the quasi-harmonic approximation to first order, in the learned potential PET-OMAD, on a structure that the potential relaxed and DFT didn't. Its strains are put on the cell that is given, and DFT gives their effect on the gap.", "Such potentials' expansions are typically 10 to 20% off measurement, and sometimes far more, and they often err on which axis expands more.", "The phonons were calculated in one supercell, of 64 atoms and with one wave vector for its electrons, and interpolated to a mesh of 10×12×14, with a correction for longer polar waves.", "The interpolation has the atoms' dipoles but not their quadrupoles, which overstates the piezoelectric coupling to sound, and can steepen the gap's fall by a few hundredths of a meV/K.", "The real gap of some compounds of Cu widens with warming. If this is such a crystal, even the slope's sign may be wrong. After our tests, and with our DFT code, this method gave PbTe +0.03 meV/K in all and −0.08 at a fixed lattice, against a measured +0.3 to +0.5 (quoted in arXiv:1809.02643).", "Fröhlich's binding, αħω, is what the field of the polar phonons alone would give a carrier at its band edge, and is only for comparison. Its mass is the square of the mean of √m over directions and over the edge's bands, a polar phonon's energy from the edge.", "A band edge's k is in the reciprocal vectors of the cell that is given.", "The gap at 300 K is the ground state's gap plus the shift, so it has that gap's error.", "The remaining notes are on the crystal's structure and ground state.", "r²SCAN puts Cu's and Ag's filled d levels too high, so such a compound's gap is typically 0.6 to 1.1 eV too narrow, and can close."], "caution": "Some of these results are doubtful; see the notes after them.", "structure": {"cell": {"a": 7.219, "b": 6.291, "c": 6.039}, "sites": [["Cu", "2a", 0, 0.1514, 0], ["Cu", "4b", 0.247, 0.3248, 0.4923], ["P", "2a", 0, 0.8256, 0.5026], ["S", "2a", 0, 0.1355, 0.6231], ["S", "2a", 0, 0.8213, 0.1581], ["S", "4b", 0.2372, 0.668, 0.6182]], "relaxed_in": "r²SCAN", "starting_structure": "a measured one from the Crystallography Open Database"}, "values": {"slope_at_300_K_meV_per_K": -0.49, "zero_point_shift_meV": -124, "shift_at_300_K_meV": -208, "change_from_0_to_300_K_meV": -84, "band_gap_at_300_K_in_r²SCAN_eV": 1.18, "by_vibrations_at_a_fixed_lattice": {"slope_at_300_K_meV_per_K": -0.43, "zero_point_shift_meV": -110, "shift_at_300_K_meV": -183}, "by_thermal_expansion": {"slope_at_300_K_meV_per_K": -0.06, "zero_point_shift_meV": -15, "shift_at_300_K_meV": -26}, "valence_edge_at_a_fixed_lattice": {"at": "the zone-boundary point k = (0, 0.5, 0)", "slope_at_300_K_meV_per_K": 0.01, "zero_point_shift_meV": 19, "shift_at_300_K_meV": 16}, "conduction_edge_at_a_fixed_lattice": {"at": "a point near k = (0, 0, 0.4)", "slope_at_300_K_meV_per_K": -0.42, "zero_point_shift_meV": -91, "shift_at_300_K_meV": -167}, "frohlich_coupling": {"hole": 0.24, "electron": 0.24}, "frohlich_binding_meV": {"hole": 11, "electron": 10}, "frohlich_mass_m_e": {"hole": 0.81, "electron": 0.78}, "mean_electronic_permittivity": 8.7, "mean_static_permittivity": 10.0, "mean_polar_phonon_meV": 43, "mean_phonon_meV": 28, "rms_displacement_along_one_axis_pm": {"P": {"0 K": 4.5, "300 K": 7.6}, "S": {"0 K": 4.9, "300 K": 8.6}, "Cu": {"0 K": 5.2, "300 K": 11.5}}, "volume_change_in_a_learned_potential_percent": {"0 K": 0.74, "300 K": 1.33}, "axes_change_at_300_K_in_a_learned_potential_percent": {"a": 0.33, "b": 0.49, "c": 0.51}}, "ground_state": {"method": "r²SCAN", "program": "our DFT code", "energy_above_hull_meV_per_atom": 0, "band_gap_eV": 1.39, "magnetic_order": "none"}, "notes_on_the_results": {"notes": ["A second learned potential, PET-MAD, gives its own expansion, likewise of a structure that it relaxed, which moves the gap by −15 meV at 0 K and −31 meV at 300 K, with a slope of −0.083 meV/K.", "Halving that mesh moves the shifts at 0 and 300 K by 5 and 3 meV, and the slope by 0.00 meV/K.", "Another valley lies close to the valence edge, and may shift differently.", "Another valley lies close to the conduction edge, and may shift differently.", "In VASP's runs for the vibrations, the gap between the wave vectors of the ground state's edges is 1.43 eV before any shift."]}, "run_times": {"this_property": ["Our DFT code, r²SCAN single point, 8 runs (16 atoms): from 32 s (96 k-points) to 64 s (150 k-points) on 4 vCPUs, summing to 7.4 min.", "Our DFT code, r²SCAN DFPT permittivity and Born charges with their ground state (16 atoms, 96 k-points, 800-point k-mesh for the field's response in a reduced basis): 3.6 min on 16 vCPUs (AMD EPYC).", "The learned potential PET-OMAD, relaxation, and quasi-harmonic phonons in supercells (16-atom unit cell): 3.0 min on 4 vCPUs (Intel Xeon).", "Our DFT code, r²SCAN single point with band energies, 7 runs (16 atoms, 36 k-points): from 16 s to 25 s (both of those: bands at 49 k-points) on 16 vCPUs, summing to 2.3 min.", "Our DFT code, r²SCAN single point with band energies, 2 runs (16 atoms, 36 k-points, bands at 4 k-points): 25 s each on 4 vCPUs (Intel Xeon).", "The learned potential PET-MAD, relaxation, and quasi-harmonic phonons in supercells (16-atom unit cell): 3.6 min on 4 vCPUs (Intel Xeon)."]}}